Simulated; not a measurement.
{"material": "amorphous Hf₇₄La₁₇Si₉ oxynitride with 30% N", "nominal_atomic_percent": {"Hf": 27.77, "La": 6.38, "N": 18.74, "O": 43.74, "Si": 3.38}, "how_its_cells_were_made": "The learned potential PET-MAD-S 1.6 cooled 6 melts of about 100 atoms (starting temperature 4300 to 4500 K) at 95 to 99 K/ps, with its pressure corrected to DFT's, to 45% of their starting temperature, and then to 300 K in a few ps. VASP, in r²SCAN+rVV10 without spin, then relaxed each glass's atoms and volume at 0 K. Springs kept the hot anions from pairing. So fast a quench leaves more disorder than a real glass has, and the composition may really crystallise or unmix.", "cell": "Number 4 of 6. One cell's values scatter about the glass's.", "atoms_in_the_cell": {"Hf": 28, "La": 7, "N": 19, "O": 44, "Si": 3}, "structure": {"method": "A learned potential's quench, last relaxed in r²SCAN+rVV10 by our DFT code.", "cubic_cell_side_angstrom": 11.196, "positions_angstrom": {"Hf": [[1.57, 7.42, 9.76], [2.31, 1.52, 6.57], [5.84, 2.36, 5.6], [4.61, 1.68, 10.86], [4.39, 5.89, 10.1], [2.24, 5.61, 6.88], [1.71, 1.37, 1.07], [1.3, 4.42, 2.01], [3.03, 10.19, 3.41], [8.57, 0.49, 5.03], [7.22, 5.59, 5.19], [6.67, 6.76, 2.3], [0.55, 1.01, 3.93], [11.02, 9.11, 4.9], [7.57, 7.72, 10.58], [7.79, 1.79, 0.06], [0.73, 8.13, 1.66], [3.05, 6.77, 3.48], [10.59, 6.07, 4.2], [6.48, 9.02, 5.33], [10.45, 3.19, 5.95], [8.72, 3.45, 3.16], [7.1, 4.65, 8.94], [6.13, 0.65, 2.7], [4.32, 3.56, 8.15], [4.16, 9.21, 0.61], [10.38, 10.31, 10.34], [2.18, 11.17, 9.4]], "La": [[8.72, 9.46, 2.28], [9.66, 5.24, 0.29], [3.17, 8.96, 6.56], [7.7, 11.04, 8.22], [9.95, 6.4, 7.56], [4.79, 3.81, 2.58], [10.74, 2.55, 9.43]], "N": [[7.21, 6.05, 7.14], [3.65, 11.03, 10.84], [7.1, 7.43, 4.15], [9.63, 1.23, 6.76], [10.12, 10.68, 4.0], [8.33, 7.02, 1.1], [0.86, 1.09, 8.07], [1.53, 11.13, 2.39], [0.95, 2.39, 5.4], [2.82, 8.48, 1.98], [4.33, 5.77, 7.88], [9.08, 4.72, 4.94], [6.11, 6.75, 9.47], [5.54, 8.4, 7.07], [1.15, 7.07, 7.81], [3.03, 2.52, 9.75], [5.36, 4.06, 9.98], [0.42, 6.85, 0.12], [0.86, 3.57, 0.09]], "O": [[9.87, 2.12, 4.18], [5.98, 8.28, 0.77], [0.44, 10.25, 6.4], [2.49, 3.65, 7.19], [9.22, 0.82, 10.19], [6.31, 3.42, 7.5], [7.76, 0.25, 1.42], [3.5, 2.16, 1.33], [1.76, 8.71, 4.38], [10.48, 7.95, 3.14], [4.54, 9.43, 4.7], [1.12, 9.44, 9.74], [10.05, 10.29, 8.33], [8.36, 3.47, 9.96], [0.6, 0.62, 10.73], [10.04, 7.5, 5.57], [10.63, 9.54, 0.95], [10.33, 4.12, 7.77], [5.76, 4.28, 4.92], [8.18, 9.85, 6.13], [3.16, 4.76, 0.57], [0.53, 5.25, 5.59], [4.7, 10.54, 2.16], [8.69, 6.24, 9.61], [2.38, 5.22, 9.48], [7.11, 10.5, 3.86], [10.47, 4.71, 2.59], [4.87, 1.69, 3.92], [2.35, 0.2, 4.95], [3.14, 10.92, 7.72], [8.95, 2.97, 1.26], [8.48, 9.41, 10.21], [4.3, 2.0, 6.77], [6.37, 1.11, 9.92], [4.73, 6.3, 2.48], [6.05, 2.15, 1.2], [6.89, 0.84, 6.28], [2.81, 4.68, 3.33], [3.17, 6.65, 5.44], [3.47, 7.81, 10.37], [0.92, 2.52, 2.56], [1.14, 6.39, 2.85], [7.4, 2.02, 3.93], [7.19, 4.85, 2.71]], "Si": [[5.77, 6.87, 7.74], [2.34, 3.93, 10.54], [10.84, 0.14, 7.32]]}}, "density": {"method": "The volume that VASP's r²SCAN+rVV10 gave after the learned potential's quench.", "known_error": "It was 4% from the measured density (root mean square) in 45 oxide glasses and dense films.", "g_per_cm3": 8.31}, "thermal_conductivity": {"method": "Calculated by the harmonic theory of Allen and Feldman, in r²SCAN+rVV10 without spin, by our plane-wave PAW DFT code. That relaxed the cell's atoms again at its volume, to 0.003 eV/Å, and found its force constants by perturbation theory, at 500 eV and Γ. They were interpolated to 4×4×4 wavevectors, with the long-ranged forces of the Born charges. A mode's diffusivity sums its couplings to the others by the heat flux, and we gave that sum's delta function a Gaussian's standard deviation of 1.1 meV, which is four spacings of the lower half of the modes. The modes have Bose–Einstein statistics, and the structure is frozen at every temperature. Anharmonicity, the long free paths of sound waves, any electrons' heat and a film's interfaces are left out.", "known_error": "It usually reads low, and it failed its check on films. For about 55 bulk oxide glasses at room temperature, it gave a median 0.8 of the measured value, and 0.65 to 1.1 for eight in ten. About a quarter of those were measured as diffusivities, which we multiplied by our own heat capacities. For 19 oxide and nitride films the median was 0.8 too, but that range was 0.5 to 1.6, and it predicted the changes between one laboratory's films no better than assuming none. In–Zn and In–Ga–Zn oxides read 0.45 to 0.75, and no oxide of Hf or Zr could be checked. Other temperatures are nearly unchecked, and the cold values can be much lower still, as Si₃N₄'s was at 100 K.", "at_300_k_w_per_m_k": 0.714, "along_x_y_and_z_at_300_k_w_per_m_k": [0.702, 0.713, 0.726], "by_temperature_w_per_m_k": {"100 K": 0.375, "150 K": 0.499, "200 K": 0.593, "250 K": 0.663, "300 K": 0.714, "400 K": 0.778, "500 K": 0.814, "600 K": 0.836}}, "dielectric_response": {"method": "Perturbation theory in r²SCAN+rVV10 by our DFT code, on a shifted 2×2×2 mesh, with the ions' part from the harmonic modes at Γ. One soft mode can dominate that part in a cell.", "known_error": "These weren't themselves checked against measurements. In 356 oxide cells both constants were a median 2% above those of a method in VASP, whose static constant erred by about 25% against measured oxides. That one was 1.6 to 1.8 times too high for five of nine films with much La or Zr, and only 0.4 to 0.6 of the four highest measured constants, those of Nb₂O₅, SrTa₂O₆, LaLuO₃ and a bismuth borate.", "electronic_dielectric_constant": 4.84, "static_dielectric_constant": 19.9, "mean_born_charges_e": {"Hf": 4.66, "La": 4.28, "N": -2.98, "O": -2.57, "Si": 3.1}}, "run_times": ["r²SCAN+rVV10 relaxation, perturbation theory with a field and Allen–Feldman sums in our DFT code (101 atoms): 1,210 s on 16 vCPUs (AMD EPYC)."]}